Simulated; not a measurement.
{"formula": "Hf3O3N2", "space_group": "Cm", "property": "point defect", "of": {"defect": "C on O's site", "site": ["O", "2a", 0.1689, 0, 0.866]}, "method": {"name": "r²SCAN supercell at one k-point, searched from several starting structures in PBEsol, relaxed in VASP, given its energies by single points in our DFT code, corrected for its size, and set against HSE06's band edges", "program": "VASP 6.6.1 for the supercells' structures, with our DFT code for their energies, our DFT code for the band edges and the permittivity, and pydefect 0.10.1 for the correction", "known_error": "Twenty-four acceptors' levels were 0.26 eV from measured ones on average, and mostly too deep; formation energies were 0.5 eV off for Schottky and Frenkel pairs, nearly all in halides, and a like calculation of neutral oxygen vacancies was 0.8 eV off. All those tests but the oxygen vacancies' had VASP's energies for the supercells, and not our DFT code's. The cells weren't relaxed again in our DFT code, which would usually change the energies only slightly. A capture's relaxation and emission peak are more sensitive to that."}, "notes": ["The remaining notes are on the crystal's structure and ground state.", "The gap in r²SCAN is typically 20 to 30% too narrow, by our tests."], "caution": "The crystal's structure or ground state is in some doubt; see the notes after the results.", "values": {"host_band_gap_eV": 4.43, "stable_charges": [4, 3, 2, -2], "further_charges_may_be_stable": true, "transition_levels": [{"charges": "+4/+3", "above_valence_band_eV": 0.87, "below_conduction_band_eV": 3.56}, {"charges": "+3/+2", "above_valence_band_eV": 0.99, "below_conduction_band_eV": 3.44}, {"charges": "+2/-2", "above_valence_band_eV": 1.65, "below_conduction_band_eV": 2.78}], "formation_energy_with_fermi_level_at_valence_band_top_eV": {"+4": null, "+3": -0.32, "+2": 0.67, "+1": 2.41, "0": 4.62, "-1": 5.78, "-2": 7.25}, "formation_energy_with_fermi_level_in_mid_gap_eV": 2.82, "growth_for_these_energies": {"favours_the_defect": "most", "chemical_potentials_from_elements_at_0_K_eV": {"C": 0.0, "O": -4.52}, "in_equilibrium_with": ["elemental C", "solid Hf₂ON₂ from the Materials Project", "solid Hf₂CN from our own calculations"]}, "unpaired_electrons": {"+4": null, "+3": 1, "+2": 0, "-2": 0}}, "structure": {"cell": {"a": 10.465, "b": 4.037, "c": 10.541, "beta": 90.37}, "sites": [["Hf", "2a", 0, 0, 0], ["Hf", "2a", 0.0023, 0, 0.378], ["Hf", "2a", 0.0527, 0, 0.6809], ["Hf", "2a", 0.6686, 0, 0.1891], ["Hf", "2a", 0.7135, 0, 0.5004], ["Hf", "2a", 0.7164, 0, 0.8716], ["O", "2a", 0.1076, 0, 0.1846], ["O", "2a", 0.1689, 0, 0.866], ["O", "2a", 0.8147, 0, 0.3211], ["O", "2a", 0.8191, 0, 0.0563], ["O", "2a", 0.9043, 0, 0.5531], ["O", "2a", 0.9083, 0, 0.8248], ["N", "2a", 0.1591, 0, 0.5114], ["N", "2a", 0.5565, 0, 0.3553], ["N", "2a", 0.5621, 0, 0.0102], ["N", "2a", 0.6225, 0, 0.6931]], "relaxed_in": "r²SCAN", "starting_structure": "a calculated one from the Alexandria database"}, "ground_state": {"method": "r²SCAN", "program": "our DFT code", "energy_above_hull_meV_per_atom": 20, "magnetic_order": "none"}, "notes_on_the_results": {"notes": ["Charges from +4 to −2 were calculated, in a supercell of 80 atoms whose images lie 10.5 Å apart. There, at one mean-value k-point, away from Γ, VASP relaxed 22 defect structures with PBEsol, and then, with r²SCAN, the best at each charge that the defect held. A relaxation stops, often at its first step in the second functional, once it is predicted to gain under 4 meV more in the first or 8 meV in the second, and that gain is counted. One that runs out of steps may have up to 50 meV left. The size correction (after Kumagai and Oba) uses a static permittivity of 12 to 22 by axis. Of three sites it is on the one that is lowest at a charge of −2, by 1.19 and 1.72 eV in PBEsol. Its other charges were started only there, and on another site its levels may differ. Of the six sites that O has, only three were calculated.", "Aligned by the mean electrostatic potential, HSE06's valence-band top lies 0.47 eV below r²SCAN's, and its conduction-band bottom 0.34 eV above r²SCAN's, whose gap is 3.62 eV with the supercell's settings. These values leave out spin–orbit coupling, which narrows the ground state's gap by 0.03 eV. Unless it is said below, a deep level stays put while those edges move, so its depth changes by that edge's shift.", "The formation energies and levels are from single points in our DFT code with r²SCAN, at the same k-point, on the structures that VASP relaxed: the perfect cell's and the defect's at charges of +4, +3, +2, +1, 0, −1 and −2, and also as the trapped hole distorts it. The elements' energies are our DFT code's too, as the chemical potentials are. The structures, the spins, the orbitals that decide which states count and the relaxation that follows a capture are VASP's. So are r²SCAN's own gap and band edges above.", "The level (+2/−2) takes more than one electron at once (negative U), and there the charge +1 lies 0.09 eV higher, 0 lies 0.66 eV higher and −1 lies 0.17 eV higher.", "At a charge of −2, it has 4 Hf at 2.05 to 2.19 Å, where O had 4 Hf at 2.08 to 2.29 Å. At a charge of +2, it has 1 N at 1.33 Å and 2 Hf at 2.16 to 2.30 Å, where O had 4 Hf at 2.08 to 2.29 Å (of which 2 Hf are now 2.41 to 2.64 Å away), and lies 0.5 Å off the site, and one N atom has moved 1.0 Å towards the defect's site. At a charge of +3, with one unpaired electron and 63% of the atoms' spin on one C, one N and one Hf, it has 1 N at 1.26 Å and 1 Hf at 2.42 Å, where O had 4 Hf at 2.08 to 2.29 Å (of which 3 Hf are now 2.28 to 2.77 Å away), and lies 0.5 Å off the site, and one N atom has moved 1.1 Å towards the defect's site. At a charge of +4, it has 1 N at 1.20 Å, where O had 4 Hf at 2.08 to 2.29 Å (of which 4 Hf are now 2.34 to 3.13 Å away), and lies 0.8 Å off the site, and one N atom has moved 1.4 Å towards the defect's site.", "At a charge of 0 it or the atoms near it can rearrange, but the best such structure that was found misses being stable by 0.66 eV where it comes nearest: it has 1 N at 1.62 Å and 3 Hf at 2.11 to 2.20 Å, where O had 4 Hf at 2.08 to 2.29 Å (of which 1 Hf is now 2.55 Å away), and lies 0.5 Å off the site.", "These energies put the crystal 1 meV per atom above its competing phases of other formulas, which is within the functional's error, so it is taken as level with them, which narrows the chemical potentials' range or fixes them.", "N₂ and O₂ are taken as no richer than at 1000 K and 1 bar, and all else is at 0 K. With the Fermi level near enough to the valence-band top, or less than 0.80 eV below the conduction-band bottom, its energy is below zero, so it would form until it had pushed the Fermi level back.", "The size correction reaches 1.6 eV, so the energy at a charge of +4 is less sure. The charge +3 is stable by only 0.06 eV, which is within this method's error, so it may not be stable at all. No charge more positive than +4 was calculated, though it may reach one, so a level may be missing, and the formation energy too high. Only the nearest neighbours are listed, so longer bonds may be left out. HSE06 often makes so wide a gap too narrow, by a few tenths of an eV or, in the widest, by over 2 eV, so levels may lie further from one edge or both than is given, and one just inside the true gap may be missed. The edges' error also passes into the formation energies of charged states, and of those with a shallow or localised carrier.", "With two or more holes, this defect may have a lower structure than the search found, since the atoms around it can then bond or move in more ways than were tried. So the values that this is likeliest to change aren't given, and the others are for the structures that were found.", "The remaining notes are on the crystal's structure and ground state.", "The crystal lies 20 meV per atom above another structure of this formula, one from our own calculations in space group Cmc2_1."]}, "run_times": {"this_property": ["Our DFT code, r²SCAN single point, 10 runs: from 20 s (16 atoms, 48 k-points) to 4.6 min (80 atoms, 1 k-point, spin-polarised, charged cell) on 4 vCPUs, summing to 22 min.", "Our DFT code, HSE06 single point with band energies (16 atoms, 24 k-points, bands at 3 k-points): 87 s on 16 vCPUs (AMD EPYC).", "Our DFT code, r²SCAN single point with band energies, 2 runs (16 atoms, 98 k-points): 25 s (bands at 4 k-points) and 76 s (bands at 15 k-points) on 4 vCPUs.", "Our DFT code, r²SCAN DFPT Γ-point phonons, permittivity and Born charges with their ground state (16 atoms, 48 k-points, further k-points of its own for the field's response): 89 s on 16 vCPUs (AMD EPYC).", "pydefect, finite-size charge corrections, 34 runs: 2 to 8 s each on 4 vCPUs, summing to 1.7 min.", "Its runs, timed or not, include those on the perfect crystal, and any on an element, but not those behind its hull of competing phases."]}}